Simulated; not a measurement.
{"formula": "Bi4SnS7", "space_group": "Cm", "property": "orbital make-up of the electronic states", "method": {"name": "r²SCAN+rVV10, with Löwdin's projections of the states", "program": "our DFT code", "known_error": "In our tests on 61 crystals, our DFT code and VASP agreed within 0.05 eV on a centre and 1 point on a share nine times in ten, but another choice of orbitals often changes a share by 10 to 60% of itself, and typically moves a centre by 0.1 eV, or by 0.3 for an early metal's d and 0.7 for a metal's p."}, "notes": ["Our DFT code projects the states on free atoms' orbitals, made orthogonal by Löwdin's method, and our own script averages over energy, so counts and shares are approximate.", "A shell's centre is the mean energy of the middle 80% of its filled states, over all its element's atoms, and its marks are the means around their 10% and 90% points. Its count includes its share of the bonds, so a formally empty shell has one too.", "Energies are from the valence-band top, and states are counted down to −17 eV. A shell may have gaps between its marks, so its centre is a mean and needn't be a level. Weight in a distant band can pull a mark far out, and the centre too.", "The shares of the highest filled and the lowest empty state are means over any states that are degenerate with them. Those within 0.3 eV can differ, since a flatter band nearby can outweigh that state.", "The rest of the states lies in shells that aren't named, such as most elements' outer s, or in no orbital, as between the atoms.", "These states are calculated without spin–orbit coupling, which would split Bi 6p and Sn 5p, and could mix or swap the make-up of the band edges.", "The remaining notes are on the crystal's structure and ground state.", "Without spin–orbit coupling, the gap in r²SCAN+rVV10 of a compound of Pb, Bi or Po can be far wider than the real one, as it is in PbTe and Bi₂Te₃.", "With spin–orbit coupling a gap in r²SCAN+rVV10 is usually too narrow, so it needn't be nearer the real one than the gap without."], "caution": "The crystal's structure or ground state is in some doubt; see the notes after the results.", "values": {"filled_shells": {"Bi 6s": {"electrons_per_atom": 2.0, "centre_eV": -10.84, "lower_mark_eV": -14.4, "upper_mark_eV": -4.0}, "Bi 6p": {"electrons_per_atom": 2.2, "centre_eV": null, "lower_mark_eV": null, "upper_mark_eV": -2.4}, "Sn 5s": {"electrons_per_atom": 1.8, "centre_eV": -5.41, "lower_mark_eV": -9.7, "upper_mark_eV": -0.3}, "Sn 5p": {"electrons_per_atom": 1.7, "centre_eV": null, "lower_mark_eV": null, "upper_mark_eV": -2.1}, "S 3p": {"electrons_per_atom": 4.7, "centre_eV": -3.11, "lower_mark_eV": -6.0, "upper_mark_eV": -1.4}}, "shares_within_0.3_eV_of_the_valence_band_top_percent": {"S 3p": 54, "Sn 5s": 22, "Bi 6p": 14, "Bi 6s": 2, "Sn 5p": 2, "the rest": 6}, "shares_within_0.3_eV_of_the_conduction_band_bottom_percent": {"Bi 6p": 66, "S 3p": 13, "Sn 5p": 3, "Bi 6s": 1, "Sn 5s": 1, "the rest": 17}, "shares_of_the_highest_filled_state_percent": {"S 3p": 54, "Sn 5s": 22, "Bi 6p": 13, "Bi 6s": 2, "Sn 5p": 2, "the rest": 7}, "shares_of_the_lowest_empty_state_percent": {"Bi 6p": 66, "S 3p": 10, "Sn 5p": 2, "Sn 5s": 1, "Bi 6s": 1, "the rest": 20}}, "structure": {"cell": {"a": 13.309, "b": 3.944, "c": 11.829, "beta": 103.16}, "sites": [["Bi", "2a", 0, 0, 0], ["Bi", "2a", 0.1171, 0, 0.4364], ["Bi", "2a", 0.3113, 0, 0.1896], ["Bi", "2a", 0.6856, 0, 0.8164], ["Sn", "2a", 0.8733, 0, 0.5639], ["S", "2a", 0.0433, 0, 0.7807], ["S", "2a", 0.2571, 0, 0.642], ["S", "2a", 0.348, 0, 0.9546], ["S", "2a", 0.5078, 0, 0.5071], ["S", "2a", 0.6591, 0, 0.0437], ["S", "2a", 0.7468, 0, 0.349], ["S", "2a", 0.9581, 0, 0.2201]], "relaxed_in": "r²SCAN+rVV10", "starting_structure": "a calculated one from the Alexandria database"}, "ground_state": {"method": "r²SCAN+rVV10", "program": "our DFT code", "energy_above_hull_meV_per_atom": 49, "magnetic_order": "none"}, "notes_on_the_results": {"notes": ["Part of Bi 6p lies far down, among the s bands, which pull its lower mark down to −12.9 eV, and can pull its centre too, which comes out at −5.07 eV, so neither is given as a value.", "Part of Sn 5p lies far down, among the s bands, which pull its lower mark down to −13.4 eV, and can pull its centre too, which comes out at −5.23 eV, so neither is given as a value.", "The remaining notes are on the crystal's structure and ground state.", "Another structure of this formula, one built by analogy with a form of SnSb₄S₇, in space group P2_1/m, lies 23 meV per atom below the crystal.", "Spin–orbit coupling takes the ground state's density of states at the Fermi level from 0.00 to 0.04 per eV per atom."]}, "run_times": {"this_property": ["Our DFT code, r²SCAN+rVV10 single point with density of states (12 atoms, 192 k-points, 1,125-point k-mesh for the density of states): 84 s on 16 vCPUs (AMD EPYC)."]}}